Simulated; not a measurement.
{"formula": "SrLaAgS3", "space_group": "Pnma", "property": "effective masses", "method": {"name": "r²SCAN without spin–orbit coupling or phonons, as the bare bands' conductivity masses, averaged over each edge's carriers at 300 K", "program": "The DFT code and BoltzTraP2 26.3.1", "known_error": "In our tests against HSE06 with spin–orbit coupling, r²SCAN's mean masses were 8% off for the electrons of 12 semiconductors and 13% off for the holes of nine, which were mostly too light."}, "notes": ["A carrier's mass is the harmonic mean over directions.", "The distance to the next band is the least at one k-point, among the states within 0.1 eV of the edge.", "Coordinates of k are in the reciprocal axes of the conventional cell.", "The remaining notes are on the crystal's structure and ground state.", "r²SCAN puts Cu's and Ag's filled d levels too high, so such a compound's gap is typically 0.6 to 1.1 eV too narrow, and can close."], "structure": {"cell": {"a": 11.427, "b": 4.259, "c": 11.86}, "sites": [["Ag", "4c", 0.2463, 0.25, 0.2164], ["Sr", "4c", 0.3219, 0.25, 0.4969], ["La", "4c", 0.4902, 0.25, 0.8165], ["S", "4c", 0.0428, 0.25, 0.1404], ["S", "4c", 0.2211, 0.25, 0.822], ["S", "4c", 0.3954, 0.25, 0.0588]], "relaxed_in": "r²SCAN", "starting_structure": "a calculated one from the Open Quantum Materials Database"}, "values": {"electron_mass_mₑ": 1.4, "electron_masses_by_direction_mₑ": {"along b": 0.8, "along a": 1.8, "along c": 2.5}, "electron_density_of_states_mass_mₑ": 2.0, "effective_density_of_conduction_states_at_300_K_per_cm3": 7.2e+19, "conduction_bottom_at": "near k = (0, 0, 0.33)", "distance_to_the_next_conduction_band_eV": 0.0, "hole_mass_mₑ": 0.91, "hole_masses_by_direction_mₑ": {"along c": 0.55, "along b": 1.2, "along a": 1.5}, "hole_density_of_states_mass_mₑ": 0.89, "effective_density_of_valence_states_at_300_K_per_cm3": 2.1e+19, "valence_top_at": "Γ", "distance_to_the_next_valence_band_eV": 0.14}, "ground_state": {"method": "r²SCAN", "program": "dft", "energy_above_hull_meV_per_atom": 34, "magnetic_order": "none"}, "run_times": {"this_property": ["r²SCAN single point with band energies, 6 runs (24 atoms, 20 k-points): from 18 s (bands at 24 k-points) to 71 s (bands at 320 k-points) on 16 vCPUs, summing to 3.9 min.", "r²SCAN single point with band energies (24 atoms, 20 k-points, bands at 1 k-point): 24 s on 4 vCPUs (Intel Xeon).", "BoltzTraP2, band interpolation and Boltzmann transport (24 atoms, 11 bands, 429 irreducible k-points): 9 s on 4 vCPUs (AMD EPYC).", "Together these used 65 vCPU-minutes."]}}